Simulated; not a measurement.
{"formula": "Ti2Cr4Al3C3", "space_group": "C2/c", "property": "plasma frequency and Fermi velocity", "method": {"name": "r²SCAN", "program": "The DFT code and BoltzTraP2 26.3.1", "known_error": "In our tests on 28 metals, its plasma frequencies missed the measured ones by 13% in the median and were mostly too high, most of all in the magnets Fe and FeSn, at 1.7 and 2.6 times the measured."}, "notes": ["BoltzTraP2 interpolated the bands from 524 irreducible k-points. The sums over the Fermi surface are at 300 K, without spin–orbit coupling. The plasma frequency is Drude's, unscreened. All electrons are taken to have one mean free path λ, which isn't calculated. Correlations that make electrons heavier are left out.", "These are the figures of the magnetic order that is given, and can change much with that order.", "The remaining notes are on the crystal's structure and ground state.", "r²SCAN puts the magnetic metals Cr, Fe and Co too low in energy beside many of their compounds, so one that has been made can seem unstable, most of all where that element is among its competing phases.", "r²SCAN can give a metal moments that are too large, or that the real one lacks, and can choose the wrong order."], "structure": {"cell": {"a": 8.795, "b": 5.08, "c": 13.211, "beta": 102.93}, "sites": [["Ti", "8f", 0.05, 0.0823, 0.9037], ["Cr", "8f", 0.1098, 0.414, 0.08], ["Cr", "8f", 0.2245, 0.4173, 0.42], ["Al", "4e", 0, 0.523, 0.25], ["Al", "8f", 0.1967, 0.1126, 0.2502], ["C", "4c", 0.25, 0.25, 0], ["C", "8f", 0.0843, 0.2526, 0.5]], "relaxed_in": "r²SCAN", "starting_structure": "a calculated one from the Open Quantum Materials Database"}, "values": {"plasma_frequency_eV": 1.83, "rms_fermi_velocity_1e5_m_per_s": 1.98, "resistivity_times_mean_free_path_1e-16_ohm_m2": 32.7, "lowest_plasma_frequency_eV": 0.99, "highest_plasma_frequency_eV": 2.2, "resistivity_times_mean_free_path_along_best_axis_1e-16_ohm_m2": 23.7, "resistivity_times_mean_free_path_along_worst_axis_1e-16_ohm_m2": 77.9}, "ground_state": {"method": "r²SCAN", "program": "dft", "energy_above_hull_meV_per_atom": 68, "magnetic_order": "antiferromagnetic"}, "notes_on_the_results": {"notes": ["The plasma frequency is 2.20 eV along a, 2.07 along b and 0.99 normal to the ab plane, with a root mean square of 1.83. On their own k-mesh, these sums have 0.39 states per eV and atom at the Fermi level.", "The resistivity times λ is 23.7 × 10⁻¹⁶ Ω m² along a, 27.2 along b and 77.9 normal to the ab plane, with a harmonic mean of 32.7."]}, "run_times": {"this_property": ["r²SCAN single point with band energies, 6 runs (24 atoms, 300 k-points, spin-polarised): from 72 s (bands at 70 k-points) to 2.8 min (bands at 320 k-points) on 16 vCPUs (AMD EPYC), summing to 13 min.", "BoltzTraP2, band interpolation and Boltzmann transport, 3 runs (24 atoms, 16 bands): from 3 s (70 irreducible k-points) to 5 s (524 irreducible k-points) on 4 vCPUs (AMD EPYC), summing to 11 s.", "Together these used 3.4 vCPU-hours."]}}